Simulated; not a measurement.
{"kind": "a ferroelectric domain wall's energy and its barrier to moving", "material": "Hf₀.₅Zr₀.₅O₂ (ordered, in planes that alternate along b)", "phase": "the polar orthorhombic phase (Pca2₁), with its long axis a, its polar and spacer layers of oxygen stacked along b, and its polar axis c. Its non-polar parent is taken as the cubic fluorite", "condition": "on its own relaxed lattice", "wall": "180° wall on (010), with the tetragonal pattern kept and the polar layers in register", "domains": "B is A under the operation (−a,b,−c) about a cation's site of the cubic fluorite. The tetragonal pattern is the oxygen columns' alternating shift along a.", "route": "As the wall moves, each oxygen stays within its own tetrahedron of cations.", "method": "Plane-wave PAW DFT at 0 K, with no applied field and no zero-point energy, in our DFT code, whose builds are named with the runs below. The main method is r²SCAN+rVV10, on whose forces the structures were relaxed. The periodic cell has 132 sites and two walls, and is 55 Å long. Its first two vectors are the single domain's, and its third was free. The two domains were joined at a plane and relaxed, from 1 start. The learned potential PET-MAD then relaxed 15 shaken or shifted copies of one wall, and DFT tried 2 of the other forms that it found. The step is a climbing elastic band of 7 images, on which one wall moves by 5.04 Å to its next like place, everywhere at once. PET-MAD relaxed 4 starting paths, and DFT 1 of them, with steps that the potential proposed. For those starts and steps, a rough term for long-range electric fields was added to the potential. All that was done again in r²SCAN and PBEsol, each from its own relaxed crystal. The values in LDA and HSE06 are single points on the main method's structures, stretched to each one's own lattice, which tend to agree better than separate relaxations would. At this wall the LDA can favour the form halfway through a step, where it usually has no point. So its barriers, which count from a band's ends, can lie far under its highest climbs, as they did by 21 to 69% in three alloys that are rich in Zr. Our DFT code's energies are on a 4×4×1 k-mesh through Γ, where the relaxations had it shifted, at a cutoff of 540 eV (510 in HSE06). Its search for lower electronic states was on for each of those points, which were closed shells, without spin. A real wall moves far more easily, by small nuclei and with the help of heat.", "numerical_checks": "In a few early wurtzites and PbTiO₃, VASP's wall energies and barriers on the same structures lay within 3% of these. In 19 walls a search three times as wide changed no energy by over 0.1%, and lowered no barrier by over 3.4 mJ/m² (7%). In short cells of 17 wurtzites and PbTiO₃ the RPA's wall energies lay 3 to 14% over r²SCAN's, and its barriers within 9%. In AgI, CuI and CuBr its energies were 25 to 290% higher, and its barriers up to 41%. In nine fluorites its energies lay within 3%, but for the Pbca wall's, which were about 10 mJ/m² (35 to 71%) lower, and its barriers were up to 54% higher. In longer cells GaN's values moved by under 1%, and the energy and barrier of PbTiO₃'s 90° wall by 1.5 and 11%.", "series": ["Domain walls in Hf₀.₅Zr₀.₅O₂ (ordered, in planes that alternate along b), on its own relaxed lattice, changing the wall", "The 180° wall on (010), with the tetragonal pattern kept and the polar layers in register, moving so that each oxygen stays within its own tetrahedron of cations, in crystals of the fluorite family on their own lattices, changing the crystal"], "lab_check": "No measured wall energy, barrier or binding energy was found for HfO₂ or ZrO₂, so these values are unchecked. Of the first twelve 180° walls calculated in Hf₀.₅Zr₀.₅O₂, the main method's lowest is the one that is locally Pbca, which is the one that has been imaged (PMC8814215). That is a weak test, since earlier calculations agree. A preprint's line scans find more La at two of HfO₂'s walls than in the domains (arXiv:2603.15041), and our mark, set beforehand, was that La paired with a vacancy binds by over 0.05 eV at more than half of the walls. It does so at four of the six that were calculated, one of them by only 0.07 eV, and the other two give no binding, since the vacancy hops. That too is weak, as it tests only a sign, and our rule for telling a hop was settled after those runs.", "wall_energy_mJ_per_m2": {"r²SCAN+rVV10": 368.5, "r²SCAN": 337.9, "PBEsol": 351.6, "LDA": 392.1, "HSE06": 331.4}, "barrier_to_one_step_mJ_per_m2": {"r²SCAN+rVV10": 49.9, "r²SCAN": 51.7, "PBEsol": 46.9, "LDA": 39.5, "HSE06": 46.3}, "agreement": "The methods agree on the sign of the wall's energy, and span 15% of the largest value. The methods agree on the sign of the barrier, and span 24% of the largest value.", "frame": "The wall lies in the xy plane, with the domain A above it and B below, and a step moves it upwards, so that B grows. From the non-polar parent, A's cations are shifted against its anions towards +x, and B's towards −x, and at a 90° wall both towards +z as well. A row is a line of atoms along x.", "in_r²SCAN+rVV10": {"single_domain": {"lattice_Å": {"a": 5.251, "b": 5.039, "c": 5.063}, "change_of_polarisation_as_the_wall_passes_by_Berry_phases_µC_per_cm2": 108.1}, "expansion_across_the_wall_pm": 9, "offset_of_A's_cation_lattice_from_B's_along_x_and_y_pm": [4, 0], "rows_across_the_wall": {"columns": "element, height above the wall (Å), shift along x (Å) from the middle of its four cations in the cubic parent", "rows": ["O -7.9 0.578", "O -7.9 0.543", "O -5.4 0.017", "O -5.4 0.004", "O -2.9 0.463", "O -2.9 0.478", "O -0.3 0.018", "O -0.3 -0.018", "O 2.2 -0.327", "O 2.2 -0.479", "O 4.7 -0.006", "O 4.7 -0.019", "O 7.2 -0.525", "O 7.2 -0.578"]}, "bonds_and_charges": {"about": "An ion's neighbours are the counter-ions within 1.27 times the mean of its three shortest bonds.", "in_a_domain": {"O": {"least_and_most_Bader_charge": [-1.36, -1.35]}, "Hf": {"ions_by_number_of_neighbours": {"7": 2}, "shortest_mean_longest_bond_Å": [2.029, 2.144, 2.228], "least_and_most_Bader_charge": [2.73, 2.73]}, "Zr": {"ions_by_number_of_neighbours": {"7": 2}, "shortest_mean_longest_bond_Å": [2.036, 2.16, 2.261], "least_and_most_Bader_charge": [2.69, 2.69]}}, "within_2.9_Å_of_the_wall": {"O": {"least_and_most_Bader_charge": [-1.38, -1.34]}, "Hf": {"ions_by_number_of_neighbours": {"7": 2}, "shortest_mean_longest_bond_Å": [2.017, 2.158, 2.37], "least_and_most_Bader_charge": [2.73, 2.73]}, "Zr": {"ions_by_number_of_neighbours": {"7": 2}, "shortest_mean_longest_bond_Å": [2.042, 2.182, 2.419], "least_and_most_Bader_charge": [2.69, 2.69]}}, "the_same_at_the_top_of_the_step": {"Zr": {"ions_by_number_of_neighbours": {"7": 4}, "shortest_mean_longest_bond_Å": [2.03, 2.178, 2.389], "least_and_most_Bader_charge": [2.69, 2.7]}, "O": {"least_and_most_Bader_charge": [-1.37, -1.34]}, "Hf": {"ions_by_number_of_neighbours": {"7": 2}, "shortest_mean_longest_bond_Å": [2.038, 2.178, 2.416], "least_and_most_Bader_charge": [2.73, 2.74]}}}, "step": {"wall's_area_in_the_cell_Å2": 26.6, "images'_energies_meV": [0, 15, 39, 53, 57, 83, 70, 24, 0], "share_of_the_step's_dipole_by_formal_charges": [0.0, 0.11, 0.23, 0.36, 0.49, 0.68, 0.78, 0.9, 1.0], "furthest_move": "O, by 1.10 Å", "order": "The cell's 2 moving rows go together.", "field_that_would_tilt_every_image_below_the_start_to_first_order_MV_per_cm": 1.8}}, "in_r²SCAN": {"lattice_Å": {"a": 5.265, "b": 5.051, "c": 5.078}, "change_of_polarisation_as_the_wall_passes_by_Berry_phases_µC_per_cm2": 104.1}, "in_PBEsol": {"lattice_Å": {"a": 5.242, "b": 5.034, "c": 5.056}, "change_of_polarisation_as_the_wall_passes_by_Berry_phases_µC_per_cm2": 109.1}, "band_edges": {"about": "On the k-mesh, with the potentials lined up in the middles of the domains.", "r²SCAN+rVV10": {"gap_of_a_single_domain_eV": 4.559, "gap_of_the_cell_with_walls_eV": 4.443, "shifts_of_its_valence_and_conduction_edges_eV": [0.13, 0.01]}, "HSE06": {"gap_of_a_single_domain_eV": 5.687, "gap_of_the_cell_with_walls_eV": 5.558, "shifts_of_its_valence_and_conduction_edges_eV": [0.14, 0.01]}}, "structure_in_r²SCAN+rVV10": {"about": "The atoms within 5.5 Å of the plane where the domains were joined, in Å.", "cell": [[5.063, 0.0, 0.0], [0.0, 5.251, 0.0], [0.025, 0.0, 55.615]], "atoms": ["O 1.225 1.209 -5.276", "O 3.756 1.416 -5.276", "O 1.212 3.824 -4.912", "O 3.743 4.051 -4.912", "Zr -0.072 2.483 -3.888", "Zr 2.459 0.142 -3.888", "O 1.681 1.874 -2.842", "O 4.212 0.751 -2.842", "O 1.696 4.517 -2.250", "O 4.227 3.359 -2.251", "Hf -0.024 -0.099 -1.210", "Hf 2.508 2.724 -1.210", "O 1.190 1.142 -0.036", "O 3.722 1.481 -0.039", "O 1.155 3.691 -0.002", "O 3.686 4.183 -0.001", "Zr -0.163 2.687 1.237", "Zr 2.368 -0.064 1.238", "O 0.840 1.807 2.784", "O 3.371 0.814 2.784", "O 0.687 4.484 2.274", "O 3.219 3.388 2.274", "Hf -0.035 0.144 3.900", "Hf 2.496 2.478 3.899", "O 1.222 1.198 5.232", "O 3.754 1.425 5.231", "O 1.209 3.811 4.885", "O 3.741 4.062 4.885"]}, "run_times": ["r²SCAN+rVV10 relaxation of the unit cell in our DFT code, with starts or steps proposed by the learned potential PET-MAD, and its Berry phases (12 atoms): 61 s on 8 vCPUs (AMD EPYC).", "r²SCAN+rVV10 relaxations and elastic bands of a clean wall in our DFT code, with starts or steps proposed by the learned potential PET-MAD and a rough term for long-range fields (132 atoms): 3,301 s on 16 vCPUs (Intel Xeon).", "r²SCAN+rVV10 single points in our DFT code, with a search for lower electronic states (132 atoms): 827 s on 16 vCPUs (AMD EPYC).", "LDA relaxation of the unit cell in our DFT code, with starts or steps proposed by the learned potential PET-MAD, and its Berry phases (12 atoms): 61 s on 8 vCPUs (AMD EPYC).", "LDA single points in our DFT code, with a search for lower electronic states (132 atoms): 819 s on 16 vCPUs (Intel Xeon).", "HSE06 relaxation of the unit cell in our DFT code, with starts or steps proposed by the learned potential PET-MAD (12 atoms): 113 s on 8 vCPUs (AMD EPYC 9755).", "HSE06 single points in our DFT code, with a search for lower electronic states (132 atoms): 9,803 s on 32 vCPUs (Intel Xeon).", "r²SCAN relaxation of the unit cell in our DFT code, with starts or steps proposed by the learned potential PET-MAD, and its Berry phases (12 atoms): 75 s on 8 vCPUs (AMD EPYC).", "r²SCAN relaxations and elastic bands of a clean wall in our DFT code, with starts or steps proposed by the learned potential PET-MAD and a rough term for long-range fields (132 atoms): 3,086 s on 16 vCPUs (AMD EPYC).", "r²SCAN single points in our DFT code, with a search for lower electronic states (132 atoms): 1,051 s on 16 vCPUs (Intel Xeon).", "PBEsol relaxation of the unit cell in our DFT code, with starts or steps proposed by the learned potential PET-MAD, and its Berry phases (12 atoms): 74 s on 8 vCPUs (AMD EPYC).", "PBEsol relaxations and elastic bands of a clean wall in our DFT code, with starts or steps proposed by the learned potential PET-MAD and a rough term for long-range fields (132 atoms): 10,027 s on 16 vCPUs (Intel Xeon).", "PBEsol single points in our DFT code, with a search for lower electronic states (132 atoms): 821 s on 16 vCPUs (Intel Xeon)."]}